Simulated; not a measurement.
{"material": "amorphous Hf₀.₇Ge₀.₃O₂ on GaN", "family": "amorphous insulators on GaN and silicon carbide", "design": {"channel": "GaN", "host": "Hf", "guest": "Ge", "share": 0.3, "nitrogen": 0}, "what": "one periodic stack of amorphous Hf₀.₇Ge₀.₃O₂ and GaN(0001), with two interfaces", "formula": "Ga120Hf26Ge11H18N120O83", "method": "Quenched from the melt with the learned potential PET-MAD, and partly relaxed in r²SCAN with the channel's inner planes held. The barriers use this stack's line-up, HSE06 edges for the channel, and dielectric-dependent PBE0 edges for the vibrating glass. The channel is two mirrored halves, whose backs are capped with hydrogen and face each other across a gap.", "check_against_measurements": {"summary": "Barriers for holes were compared with 18 photoemission values from three groups, mostly of simple oxides on GaN. A change of insulator within one group's values was 0.63 eV off, against 1.03 eV for predicting no change, but among the metal oxides alone it was hardly better than predicting no change. Barriers for electrons failed the same check (1.6 eV off, no better than no change), and oxynitrides, the interface's own dipole and the other properties are unchecked.", "properties": {"barrier for holes": {"bar": "missed, with an error in a change of 0.63 eV, where 0.5 was allowed and predicting no change gives 1.03", "least_change_taken_as_resolved": "0.65 eV"}}, "failed": {"barrier for electrons": "an error in a change of 1.63 eV, against a bar of 0.50 and 1.60 for predicting no change"}}, "known_limit": "Against 12 measured cases on GaN and SiC, ten of this method's conduction edges were within about 0.8 eV, as often high as low. MgO's was about 3 eV too low, and that of an oxide of Al and Ti 1.5 eV too high. So a change in the barrier for electrons between insulators was no better than predicting none.", "caveats": ["By our own rule, a cell is partly crystallised if its cations' strongest Bragg peak is over half a perfect crystal's. Glassy ones have 0.15 to 0.4 of it, and some lie between.", "The hybrid's gaps of these glasses can miss those of real films by about 2 eV either way. Silica's is 9.9 eV against a measured 8.9 (Afanas'ev and Stesmans, 2000), and MgO's barriers on GaN are 2.3 eV for holes and 0.1 for electrons, against a measured 1.2 and 2.8 (Supardan and colleagues, 2019)."], "against_photoemission": "This very pair wasn't compared. In the check's HfO₂ on GaN, the barrier for holes is 0.31 eV above the median of 2 series of measurements (whose values span 1.3 eV). This design may miss by another amount.", "quench_ps": 13.8, "partly_crystallised": false, "strongest_bragg_peak_of_the_cations": 0.224, "barriers_ev": {"electrons": 1.739, "holes": 1.165}, "r2scan_gap_at_one_k_point_ev": 2.377, "largest_force_left_ev_angstrom": 0.112, "structure_from_learned_potential": {"lattice_angstrom": [[9.567, 5.524, 0.0], [-9.567, 5.524, 0.0], [0.0, 0.0, 46.373]], "sites_fractional": [["Ga", 0.9963, 0.4951, 0.6059], ["Ga", 0.1711, 0.8268, 0.6039], ["Ga", 0.0008, 0.9901, 0.6069], ["Ga", 0.1707, 0.3275, 0.6012], ["Ga", 0.3335, 0.6611, 0.6051], ["Ga", 0.3334, 0.1631, 0.6058], ["Ga", 0.4985, 0.4948, 0.6053], ["Ga", 0.669, 0.8259, 0.606], ["Ga", 0.504, 0.9937, 0.6039], ["Ga", 0.6588, 0.3205, 0.6048], ["Ga", 0.8332, 0.6542, 0.6052], ["Ga", 0.8371, 0.1649, 0.6038], ["N", 0.1644, 0.6583, 0.5911], ["N", 0.3375, 0.9986, 0.5916], ["N", 0.1642, 0.1554, 0.5908], ["N", 0.335, 0.4981, 0.5903], ["N", 0.5026, 0.8261, 0.5911], ["N", 0.4964, 0.3278, 0.5909], ["N", 0.6676, 0.6584, 0.5914], ["N", 0.8371, 0.9964, 0.5924], ["N", 0.6685, 0.1588, 0.5901], ["N", 0.8281, 0.4869, 0.5913], ["N", 0.0012, 0.8249, 0.5916], ["N", 0.0032, 0.3321, 0.5911], ["Ga", 0.1663, 0.6652, 0.5491], ["Ga", 0.3343, 0.0006, 0.5492], ["Ga", 0.166, 0.1639, 0.5489], ["Ga", 0.3346, 0.5009, 0.5486], ["Ga", 0.5006, 0.8322, 0.5492], ["Ga", 0.4993, 0.3328, 0.5492], ["Ga", 0.6666, 0.6653, 0.5495], ["Ga", 0.8341, 0.9993, 0.5497], ["Ga", 0.6668, 0.1657, 0.5486], ["Ga", 0.8327, 0.4983, 0.5492], ["Ga", 0.9999, 0.8324, 0.5494], ["Ga", 0.0001, 0.3337, 0.5489], ["N", 0.0, 0.5, 0.5352], ["N", 0.1667, 0.8333, 0.5352], ["N", 0.0, 0.0, 0.5352], ["N", 0.1667, 0.3333, 0.5352], ["N", 0.3333, 0.6667, 0.5352], ["N", 0.3333, 0.1667, 0.5352], ["N", 0.5, 0.5, 0.5352], ["N", 0.6667, 0.8333, 0.5352], ["N", 0.5, 0.0, 0.5352], ["N", 0.6667, 0.3333, 0.5352], ["N", 0.8333, 0.6667, 0.5352], ["N", 0.8333, 0.1667, 0.5352], ["Ga", 0.0, 0.5, 0.493], ["Ga", 0.1667, 0.8333, 0.493], ["Ga", 0.0, 0.0, 0.493], ["Ga", 0.1667, 0.3333, 0.493], ["Ga", 0.3333, 0.6667, 0.493], ["Ga", 0.3333, 0.1667, 0.493], ["Ga", 0.5, 0.5, 0.493], ["Ga", 0.6667, 0.8333, 0.493], ["Ga", 0.5, 0.0, 0.493], ["Ga", 0.6667, 0.3333, 0.493], ["Ga", 0.8333, 0.6667, 0.493], ["Ga", 0.8333, 0.1667, 0.493], ["N", 0.1667, 0.6667, 0.4792], ["N", 0.3333, 1.0, 0.4792], ["N", 0.1667, 0.1667, 0.4792], ["N", 0.3333, 0.5, 0.4792], ["N", 0.5, 0.8333, 0.4792], ["N", 0.5, 0.3333, 0.4792], ["N", 0.6667, 0.6667, 0.4792], ["N", 0.8333, 1.0, 0.4792], ["N", 0.6667, 0.1667, 0.4792], ["N", 0.8333, 0.5, 0.4792], ["N", 0.0, 0.8333, 0.4792], ["N", 1.0, 0.3333, 0.4792], ["Ga", 0.1667, 0.6667, 0.437], ["Ga", 0.3333, 1.0, 0.437], ["Ga", 0.1667, 0.1667, 0.437], ["Ga", 0.3333, 0.5, 0.437], ["Ga", 0.5, 0.8333, 0.437], ["Ga", 0.5, 0.3333, 0.437], ["Ga", 0.6667, 0.6667, 0.437], ["Ga", 0.8333, 1.0, 0.437], ["Ga", 0.6667, 0.1667, 0.437], ["Ga", 0.8333, 0.5, 0.437], ["Ga", 0.0, 0.8333, 0.437], ["Ga", 1.0, 0.3333, 0.437], ["N", 0.0, 0.5, 0.4232], ["N", 0.1667, 0.8333, 0.4232], ["N", 0.0, 0.0, 0.4232], ["N", 0.1667, 0.3333, 0.4232], ["N", 0.3333, 0.6667, 0.4232], ["N", 0.3333, 0.1667, 0.4232], ["N", 0.5, 0.5, 0.4232], ["N", 0.6667, 0.8333, 0.4232], ["N", 0.5, 0.0, 0.4232], ["N", 0.6667, 0.3333, 0.4232], ["N", 0.8333, 0.6667, 0.4232], ["N", 0.8333, 0.1667, 0.4232], ["Ga", 0.0, 0.5, 0.381], ["Ga", 0.1667, 0.8333, 0.381], ["Ga", 0.0, 0.0, 0.381], ["Ga", 0.1667, 0.3333, 0.381], ["Ga", 0.3333, 0.6667, 0.381], ["Ga", 0.3333, 0.1667, 0.381], ["Ga", 0.5, 0.5, 0.381], ["Ga", 0.6667, 0.8333, 0.381], ["Ga", 0.5, 0.0, 0.381], ["Ga", 0.6667, 0.3333, 0.381], ["Ga", 0.8333, 0.6667, 0.381], ["Ga", 0.8333, 0.1667, 0.381], ["N", 0.1667, 0.6667, 0.3672], ["N", 0.3333, 1.0, 0.3672], ["N", 0.1667, 0.1667, 0.3672], ["N", 0.3333, 0.5, 0.3672], ["N", 0.5, 0.8333, 0.3672], ["N", 0.5, 0.3333, 0.3672], ["N", 0.6667, 0.6667, 0.3672], ["N", 0.8333, 1.0, 0.3672], ["N", 0.6667, 0.1667, 0.3672], ["N", 0.8333, 0.5, 0.3672], ["N", 0.0, 0.8333, 0.3672], ["N", 1.0, 0.3333, 0.3672], ["H", 0.3333, 1.0, 0.3452], ["H", 0.1667, 0.1667, 0.3452], ["H", 0.3333, 0.5, 0.3452], ["H", 0.5, 0.8333, 0.3452], ["H", 0.6667, 0.6667, 0.3452], ["H", 0.6667, 0.1667, 0.3452], ["H", 0.8333, 0.5, 0.3452], ["H", 0.0, 0.8333, 0.3452], ["H", 1.0, 0.3333, 0.3452], ["Ga", 0.0053, 0.5107, 0.0006], ["Ga", 0.1632, 0.8383, 0.0046], ["Ga", 0.9969, 0.0007, 0.0013], ["Ga", 0.1587, 0.3361, 0.9979], ["Ga", 0.3336, 0.6705, 0.0015], ["Ga", 0.3255, 0.1669, 0.9979], ["Ga", 0.4956, 0.5008, 0.9992], ["Ga", 0.6641, 0.8322, 0.9996], ["Ga", 0.5006, 0.0085, 0.9996], ["Ga", 0.6704, 0.3417, 0.999], ["Ga", 0.8324, 0.6683, 0.002], ["Ga", 0.8292, 0.1699, 0.0014], ["N", 0.1713, 0.6738, 0.0153], ["N", 0.3335, 0.0063, 0.0142], ["N", 0.1616, 0.1715, 0.0134], ["N", 0.3276, 0.5, 0.0133], ["N", 0.5013, 0.8389, 0.0132], ["N", 0.4969, 0.3335, 0.0115], ["N", 0.6628, 0.6661, 0.0141], ["N", 0.8286, 0.0001, 0.0132], ["N", 0.6656, 0.1735, 0.0144], ["N", 0.8353, 0.5037, 0.0147], ["N", 0.9953, 0.8353, 0.0161], ["N", 0.9964, 0.3386, 0.0139], ["Ga", 0.1673, 0.6668, 0.0569], ["Ga", 0.3347, 0.0022, 0.0561], ["Ga", 0.1666, 0.1679, 0.0555], ["Ga", 0.3322, 0.4992, 0.0556], ["Ga", 0.5007, 0.8347, 0.0557], ["Ga", 0.4996, 0.333, 0.0548], ["Ga", 0.6658, 0.6663, 0.056], ["Ga", 0.8326, 0.9997, 0.0559], ["Ga", 0.6666, 0.1679, 0.056], ["Ga", 0.8335, 0.4998, 0.0562], ["Ga", 0.9988, 0.8334, 0.0573], ["Ga", 0.0002, 0.3342, 0.0558], ["N", 0.0, 0.5, 0.0698], ["N", 0.1667, 0.8333, 0.0698], ["N", 0.0, 0.0, 0.0698], ["N", 0.1667, 0.3333, 0.0698], ["N", 0.3333, 0.6667, 0.0698], ["N", 0.3333, 0.1667, 0.0698], ["N", 0.5, 0.5, 0.0698], ["N", 0.6667, 0.8333, 0.0698], ["N", 0.5, 0.0, 0.0698], ["N", 0.6667, 0.3333, 0.0698], ["N", 0.8333, 0.6667, 0.0698], ["N", 0.8333, 0.1667, 0.0698], ["Ga", 0.0, 0.5, 0.112], ["Ga", 0.1667, 0.8333, 0.112], ["Ga", 0.0, 0.0, 0.112], ["Ga", 0.1667, 0.3333, 0.112], ["Ga", 0.3333, 0.6667, 0.112], ["Ga", 0.3333, 0.1667, 0.112], ["Ga", 0.5, 0.5, 0.112], ["Ga", 0.6667, 0.8333, 0.112], ["Ga", 0.5, 0.0, 0.112], ["Ga", 0.6667, 0.3333, 0.112], ["Ga", 0.8333, 0.6667, 0.112], ["Ga", 0.8333, 0.1667, 0.112], ["N", 0.1667, 0.6667, 0.1258], ["N", 0.3333, 1.0, 0.1258], ["N", 0.1667, 0.1667, 0.1258], ["N", 0.3333, 0.5, 0.1258], ["N", 0.5, 0.8333, 0.1258], ["N", 0.5, 0.3333, 0.1258], ["N", 0.6667, 0.6667, 0.1258], ["N", 0.8333, 1.0, 0.1258], ["N", 0.6667, 0.1667, 0.1258], ["N", 0.8333, 0.5, 0.1258], ["N", 0.0, 0.8333, 0.1258], ["N", 1.0, 0.3333, 0.1258], ["Ga", 0.1667, 0.6667, 0.168], ["Ga", 0.3333, 1.0, 0.168], ["Ga", 0.1667, 0.1667, 0.168], ["Ga", 0.3333, 0.5, 0.168], ["Ga", 0.5, 0.8333, 0.168], ["Ga", 0.5, 0.3333, 0.168], ["Ga", 0.6667, 0.6667, 0.168], ["Ga", 0.8333, 1.0, 0.168], ["Ga", 0.6667, 0.1667, 0.168], ["Ga", 0.8333, 0.5, 0.168], ["Ga", 0.0, 0.8333, 0.168], ["Ga", 1.0, 0.3333, 0.168], ["N", 0.0, 0.5, 0.1818], ["N", 0.1667, 0.8333, 0.1818], ["N", 0.0, 0.0, 0.1818], ["N", 0.1667, 0.3333, 0.1818], ["N", 0.3333, 0.6667, 0.1818], ["N", 0.3333, 0.1667, 0.1818], ["N", 0.5, 0.5, 0.1818], ["N", 0.6667, 0.8333, 0.1818], ["N", 0.5, 0.0, 0.1818], ["N", 0.6667, 0.3333, 0.1818], ["N", 0.8333, 0.6667, 0.1818], ["N", 0.8333, 0.1667, 0.1818], ["Ga", 0.0, 0.5, 0.224], ["Ga", 0.1667, 0.8333, 0.224], ["Ga", 0.0, 0.0, 0.224], ["Ga", 0.1667, 0.3333, 0.224], ["Ga", 0.3333, 0.6667, 0.224], ["Ga", 0.3333, 0.1667, 0.224], ["Ga", 0.5, 0.5, 0.224], ["Ga", 0.6667, 0.8333, 0.224], ["Ga", 0.5, 0.0, 0.224], ["Ga", 0.6667, 0.3333, 0.224], ["Ga", 0.8333, 0.6667, 0.224], ["Ga", 0.8333, 0.1667, 0.224], ["N", 0.1667, 0.6667, 0.2378], ["N", 0.3333, 1.0, 0.2378], ["N", 0.1667, 0.1667, 0.2378], ["N", 0.3333, 0.5, 0.2378], ["N", 0.5, 0.8333, 0.2378], ["N", 0.5, 0.3333, 0.2378], ["N", 0.6667, 0.6667, 0.2378], ["N", 0.8333, 1.0, 0.2378], ["N", 0.6667, 0.1667, 0.2378], ["N", 0.8333, 0.5, 0.2378], ["N", 0.0, 0.8333, 0.2378], ["N", 1.0, 0.3333, 0.2378], ["H", 0.3333, 1.0, 0.2598], ["H", 0.1667, 0.1667, 0.2598], ["H", 0.3333, 0.5, 0.2598], ["H", 0.5, 0.8333, 0.2598], ["H", 0.6667, 0.6667, 0.2598], ["H", 0.6667, 0.1667, 0.2598], ["H", 0.8333, 0.5, 0.2598], ["H", 0.0, 0.8333, 0.2598], ["H", 1.0, 0.3333, 0.2598], ["O", 0.071, 0.6708, 0.9109], ["Ge", 0.3617, 0.8266, 0.6615], ["O", 0.6227, 0.0246, 0.7006], ["Ge", 0.4857, 0.6579, 0.9453], ["O", 0.3189, 0.7027, 0.857], ["O", 0.0061, 0.9496, 0.647], ["O", 0.6752, 0.2713, 0.7805], ["O", 0.4549, 0.3171, 0.6912], ["O", 0.7639, 0.8249, 0.7065], ["O", 0.1277, 0.7275, 0.7997], ["O", 0.4762, 0.1015, 0.7332], ["O", 0.4737, 0.5099, 0.9601], ["O", 0.3497, 0.5283, 0.7963], ["O", 0.8834, 0.0941, 0.8594], ["Hf", 0.654, 0.189, 0.9354], ["O", 0.0348, 0.9211, 0.9129], ["O", 0.6863, 0.0627, 0.8152], ["Hf", 0.674, 0.1571, 0.6655], ["O", 0.7062, 0.8128, 0.6437], ["Ge", 0.0605, 0.1052, 0.7885], ["O", 0.7939, 0.326, 0.8361], ["O", 0.8381, 0.6594, 0.9075], ["O", 0.641, 0.7806, 0.8129], ["O", 0.7029, 0.8181, 0.7604], ["O", 0.5239, 0.1985, 0.9067], ["Hf", 0.0061, 0.7763, 0.8776], ["Hf", 0.7948, 0.4599, 0.7654], ["O", 0.2498, 0.8678, 0.7404], ["O", 0.6468, 0.4413, 0.7367], ["Hf", 0.2891, 0.5519, 0.7164], ["O", 0.8457, 0.1968, 0.6441], ["O", 0.4004, 0.8451, 0.9074], ["Ge", 0.6287, 0.4037, 0.6991], ["O", 0.8201, 0.1693, 0.9614], ["O", 0.4788, 0.6072, 0.734], ["O", 0.4321, 0.8156, 0.8066], ["Hf", 0.9448, 0.571, 0.6837], ["O", 0.062, 0.4113, 0.8268], ["O", 0.9884, 0.9694, 0.9617], ["Hf", 0.9588, 0.5238, 0.8243], ["O", 0.0431, 0.5748, 0.9624], ["O", 0.2505, 0.3783, 0.6906], ["O", 0.5211, 0.9692, 0.6443], ["O", 0.5206, 0.8797, 0.7471], ["O", 0.1757, 0.0897, 0.7021], ["O", 0.7538, 0.3546, 0.6893], ["Hf", 0.4075, 0.0206, 0.8885], ["Ge", 0.5854, 0.8919, 0.8285], ["Ge", 0.4448, 0.7487, 0.8832], ["O", 0.4714, 0.007, 0.8477], ["O", 0.3343, 0.6721, 0.6447], ["Ge", 0.3456, 0.3319, 0.663], ["O", 0.9466, 0.56, 0.7295], ["O", 0.7394, 0.5908, 0.6942], ["O", 0.9576, 0.9447, 0.8037], ["O", 0.7667, 0.8847, 0.905], ["O", 0.2716, 0.9572, 0.9219], ["O", 0.712, 0.3705, 0.9593], ["Hf", 0.7238, 0.9566, 0.7286], ["O", 0.2994, 0.1618, 0.6465], ["Hf", 0.0534, 0.3539, 0.6656], ["O", 0.3748, 0.7597, 0.6987], ["Hf", 0.8849, 0.5396, 0.9359], ["Hf", 0.1455, 0.4159, 0.786], ["O", 0.1243, 0.355, 0.9593], ["Hf", 0.1084, 0.6868, 0.7568], ["O", 0.9873, 0.4837, 0.6465], ["O", 0.9636, 0.201, 0.6926], ["O", 0.2178, 0.9253, 0.8643], ["O", 0.1815, 0.3207, 0.6409], ["O", 0.2475, 0.62, 0.7556], ["O", 0.1731, 0.3684, 0.7442], ["Hf", 0.431, 0.3903, 0.797], ["Hf", 0.2271, 0.7614, 0.9373], ["O", 0.9752, 0.1667, 0.9137], ["Hf", 0.4955, 0.7126, 0.7756], ["Ge", 0.1563, 0.9967, 0.9433], ["Hf", 0.6944, 0.6553, 0.7368], ["O", 0.6532, 0.7957, 0.9585], ["O", 0.4755, 0.4737, 0.6445], ["Hf", 0.2715, 0.8272, 0.8322], ["O", 0.2084, 0.2639, 0.8027], ["O", 0.6004, 0.8568, 0.8647], ["Ge", 0.8188, 0.0532, 0.8945], ["O", 0.6046, 0.2527, 0.6414], ["O", 0.8785, 0.7515, 0.8454], ["O", 0.8618, 0.6932, 0.7618], ["O", 0.106, 0.5183, 0.694], ["O", 0.1339, 0.0778, 0.7574], ["O", 0.1536, 0.8513, 0.9651], ["O", 0.5044, 0.3124, 0.8257], ["Hf", 0.8831, 0.2107, 0.8288], ["O", 0.3712, 0.035, 0.7981], ["O", 0.8095, 0.5482, 0.8051], ["Hf", 0.8419, 0.8135, 0.9339], ["Hf", 0.0892, 0.1865, 0.7218], ["O", 0.9702, 0.2026, 0.7906], ["Hf", 0.831, 0.783, 0.6672], ["Hf", 0.8058, 0.7432, 0.8047], ["O", 0.8483, 0.6354, 0.6447], ["Hf", 0.5657, 0.1786, 0.8154], ["O", 0.6849, 0.0869, 0.9025], ["O", 0.8353, 0.6629, 0.9624], ["O", 0.0218, 0.7786, 0.6871], ["Hf", 0.3268, 0.0775, 0.759], ["O", 0.3546, 0.9597, 0.6857], ["O", 0.068, 0.6652, 0.8531], ["Ge", 0.4334, 0.9337, 0.7199], ["O", 0.8851, 0.3606, 0.9226], ["O", 0.2179, 0.8406, 0.643], ["O", 0.5191, 0.0431, 0.9611], ["O", 0.3518, 0.6904, 0.9597], ["Ge", 0.9707, 0.2771, 0.9397], ["O", 0.9071, 0.0854, 0.7423], ["O", 0.4618, 0.6368, 0.9077], ["O", 0.4084, 0.2795, 0.7642], ["Hf", 0.1777, 0.9708, 0.6717], ["O", 0.278, 0.1525, 0.9594], ["O", 0.9844, 0.4759, 0.7795], ["O", 0.5984, 0.5765, 0.7816]]}, "structure_after_r2scan": {"lattice_angstrom": [[9.567, 5.524, 0.0], [-9.567, 5.524, 0.0], [0.0, 0.0, 46.373]], "sites_fractional": [["Ga", 0.997, 0.4962, 0.6057], ["Ga", 0.1716, 0.8282, 0.6039], ["Ga", 0.0017, 0.9922, 0.6066], ["Ga", 0.1698, 0.3286, 0.6016], ["Ga", 0.3344, 0.6629, 0.6054], ["Ga", 0.3345, 0.1654, 0.6054], ["Ga", 0.4984, 0.496, 0.6052], ["Ga", 0.669, 0.8273, 0.6058], ["Ga", 0.5046, 0.9955, 0.6039], ["Ga", 0.6592, 0.323, 0.6046], ["Ga", 0.8339, 0.6564, 0.6058], ["Ga", 0.8366, 0.1659, 0.6043], ["N", 0.1653, 0.6598, 0.5911], ["N", 0.3381, 0.0, 0.5916], ["N", 0.1648, 0.1578, 0.5907], ["N", 0.3343, 0.499, 0.5904], ["N", 0.503, 0.828, 0.591], ["N", 0.4971, 0.3298, 0.5906], ["N", 0.6682, 0.6598, 0.5916], ["N", 0.8376, 0.9982, 0.5924], ["N", 0.6692, 0.1608, 0.5902], ["N", 0.8291, 0.4895, 0.5914], ["N", 0.0018, 0.8264, 0.5917], ["N", 0.0022, 0.3325, 0.5911], ["Ga", 0.1664, 0.6654, 0.5492], ["Ga", 0.3343, 0.0008, 0.5492], ["Ga", 0.1661, 0.1645, 0.5489], ["Ga", 0.3343, 0.501, 0.5488], ["Ga", 0.5007, 0.8324, 0.5492], ["Ga", 0.4994, 0.3331, 0.549], ["Ga", 0.6668, 0.6654, 0.5496], ["Ga", 0.8341, 0.9998, 0.5498], ["Ga", 0.667, 0.166, 0.5487], ["Ga", 0.8327, 0.4988, 0.5493], ["Ga", 0.9999, 0.8324, 0.5495], ["Ga", 1.0, 0.3337, 0.549], ["N", 0.0, 0.5, 0.5352], ["N", 0.1667, 0.8333, 0.5352], ["N", 0.0, 0.0, 0.5352], ["N", 0.1667, 0.3333, 0.5352], ["N", 0.3333, 0.6667, 0.5352], ["N", 0.3333, 0.1667, 0.5352], ["N", 0.5, 0.5, 0.5352], ["N", 0.6667, 0.8333, 0.5352], ["N", 0.5, 0.0, 0.5352], ["N", 0.6667, 0.3333, 0.5352], ["N", 0.8333, 0.6667, 0.5352], ["N", 0.8333, 0.1667, 0.5352], ["Ga", 0.0, 0.5, 0.493], ["Ga", 0.1667, 0.8333, 0.493], ["Ga", 0.0, 0.0, 0.493], ["Ga", 0.1667, 0.3333, 0.493], ["Ga", 0.3333, 0.6667, 0.493], ["Ga", 0.3333, 0.1667, 0.493], ["Ga", 0.5, 0.5, 0.493], ["Ga", 0.6667, 0.8333, 0.493], ["Ga", 0.5, 0.0, 0.493], ["Ga", 0.6667, 0.3333, 0.493], ["Ga", 0.8333, 0.6667, 0.493], ["Ga", 0.8333, 0.1667, 0.493], ["N", 0.1667, 0.6667, 0.4792], ["N", 0.3333, 1.0, 0.4792], ["N", 0.1667, 0.1667, 0.4792], ["N", 0.3333, 0.5, 0.4792], ["N", 0.5, 0.8333, 0.4792], ["N", 0.5, 0.3333, 0.4792], ["N", 0.6667, 0.6667, 0.4792], ["N", 0.8333, 1.0, 0.4792], ["N", 0.6667, 0.1667, 0.4792], ["N", 0.8333, 0.5, 0.4792], ["N", 0.0, 0.8333, 0.4792], ["N", 1.0, 0.3333, 0.4792], ["Ga", 0.1667, 0.6667, 0.437], ["Ga", 0.3333, 1.0, 0.437], ["Ga", 0.1667, 0.1667, 0.437], ["Ga", 0.3333, 0.5, 0.437], ["Ga", 0.5, 0.8333, 0.437], ["Ga", 0.5, 0.3333, 0.437], ["Ga", 0.6667, 0.6667, 0.437], ["Ga", 0.8333, 1.0, 0.437], ["Ga", 0.6667, 0.1667, 0.437], ["Ga", 0.8333, 0.5, 0.437], ["Ga", 0.0, 0.8333, 0.437], ["Ga", 1.0, 0.3333, 0.437], ["N", 0.0, 0.5, 0.4232], ["N", 0.1667, 0.8333, 0.4232], ["N", 0.0, 0.0, 0.4232], ["N", 0.1667, 0.3333, 0.4232], ["N", 0.3333, 0.6667, 0.4232], ["N", 0.3333, 0.1667, 0.4232], ["N", 0.5, 0.5, 0.4232], ["N", 0.6667, 0.8333, 0.4232], ["N", 0.5, 0.0, 0.4232], ["N", 0.6667, 0.3333, 0.4232], ["N", 0.8333, 0.6667, 0.4232], ["N", 0.8333, 0.1667, 0.4232], ["Ga", 0.0, 0.5, 0.381], ["Ga", 0.1667, 0.8333, 0.381], ["Ga", 0.0, 0.0, 0.381], ["Ga", 0.1667, 0.3333, 0.381], ["Ga", 0.3333, 0.6667, 0.381], ["Ga", 0.3333, 0.1667, 0.381], ["Ga", 0.5, 0.5, 0.381], ["Ga", 0.6667, 0.8333, 0.381], ["Ga", 0.5, 0.0, 0.381], ["Ga", 0.6667, 0.3333, 0.381], ["Ga", 0.8333, 0.6667, 0.381], ["Ga", 0.8333, 0.1667, 0.381], ["N", 0.1667, 0.6667, 0.3672], ["N", 0.3333, 1.0, 0.3672], ["N", 0.1667, 0.1667, 0.3672], ["N", 0.3333, 0.5, 0.3672], ["N", 0.5, 0.8333, 0.3672], ["N", 0.5, 0.3333, 0.3672], ["N", 0.6667, 0.6667, 0.3672], ["N", 0.8333, 1.0, 0.3672], ["N", 0.6667, 0.1667, 0.3672], ["N", 0.8333, 0.5, 0.3672], ["N", 0.0, 0.8333, 0.3672], ["N", 1.0, 0.3333, 0.3672], ["H", 0.3333, 1.0, 0.3452], ["H", 0.1667, 0.1667, 0.3452], ["H", 0.3333, 0.5, 0.3452], ["H", 0.5, 0.8333, 0.3452], ["H", 0.6667, 0.6667, 0.3452], ["H", 0.6667, 0.1667, 0.3452], ["H", 0.8333, 0.5, 0.3452], ["H", 0.0, 0.8333, 0.3452], ["H", 1.0, 0.3333, 0.3452], ["Ga", 0.0065, 0.5125, 0.0003], ["Ga", 0.1642, 0.8399, 0.0045], ["Ga", 0.9976, 0.0023, 0.0015], ["Ga", 0.1601, 0.3377, 0.998], ["Ga", 0.3345, 0.672, 0.0012], ["Ga", 0.3267, 0.169, 0.9981], ["Ga", 0.4969, 0.5028, 0.9986], ["Ga", 0.6653, 0.8341, 0.9993], ["Ga", 0.5022, 0.0103, 0.9993], ["Ga", 0.6726, 0.3433, 0.9987], ["Ga", 0.8336, 0.6697, 0.0016], ["Ga", 0.8311, 0.1719, 0.0013], ["N", 0.1727, 0.6756, 0.0152], ["N", 0.3349, 0.0081, 0.0142], ["N", 0.1624, 0.173, 0.0136], ["N", 0.3293, 0.5019, 0.0131], ["N", 0.5025, 0.8403, 0.013], ["N", 0.4989, 0.336, 0.0113], ["N", 0.6641, 0.6679, 0.0138], ["N", 0.8293, 0.0016, 0.0133], ["N", 0.6672, 0.1751, 0.0143], ["N", 0.8369, 0.5056, 0.0145], ["N", 0.9962, 0.8366, 0.0161], ["N", 0.9979, 0.3407, 0.014], ["Ga", 0.1674, 0.6671, 0.0568], ["Ga", 0.3349, 0.0024, 0.056], ["Ga", 0.1665, 0.1681, 0.0556], ["Ga", 0.3323, 0.4994, 0.0555], ["Ga", 0.5008, 0.8349, 0.0556], ["Ga", 0.4999, 0.3334, 0.0547], ["Ga", 0.666, 0.6666, 0.0558], ["Ga", 0.8325, 0.9998, 0.0559], ["Ga", 0.6667, 0.1682, 0.0559], ["Ga", 0.8337, 0.5001, 0.0561], ["Ga", 0.9988, 0.8334, 0.0572], ["Ga", 0.0003, 0.3345, 0.0558], ["N", 0.0, 0.5, 0.0698], ["N", 0.1667, 0.8333, 0.0698], ["N", 0.0, 0.0, 0.0698], ["N", 0.1667, 0.3333, 0.0698], ["N", 0.3333, 0.6667, 0.0698], ["N", 0.3333, 0.1667, 0.0698], ["N", 0.5, 0.5, 0.0698], ["N", 0.6667, 0.8333, 0.0698], ["N", 0.5, 0.0, 0.0698], ["N", 0.6667, 0.3333, 0.0698], ["N", 0.8333, 0.6667, 0.0698], ["N", 0.8333, 0.1667, 0.0698], ["Ga", 0.0, 0.5, 0.112], ["Ga", 0.1667, 0.8333, 0.112], ["Ga", 0.0, 0.0, 0.112], ["Ga", 0.1667, 0.3333, 0.112], ["Ga", 0.3333, 0.6667, 0.112], ["Ga", 0.3333, 0.1667, 0.112], ["Ga", 0.5, 0.5, 0.112], ["Ga", 0.6667, 0.8333, 0.112], ["Ga", 0.5, 0.0, 0.112], ["Ga", 0.6667, 0.3333, 0.112], ["Ga", 0.8333, 0.6667, 0.112], ["Ga", 0.8333, 0.1667, 0.112], ["N", 0.1667, 0.6667, 0.1258], ["N", 0.3333, 1.0, 0.1258], ["N", 0.1667, 0.1667, 0.1258], ["N", 0.3333, 0.5, 0.1258], ["N", 0.5, 0.8333, 0.1258], ["N", 0.5, 0.3333, 0.1258], ["N", 0.6667, 0.6667, 0.1258], ["N", 0.8333, 1.0, 0.1258], ["N", 0.6667, 0.1667, 0.1258], ["N", 0.8333, 0.5, 0.1258], ["N", 0.0, 0.8333, 0.1258], ["N", 1.0, 0.3333, 0.1258], ["Ga", 0.1667, 0.6667, 0.168], ["Ga", 0.3333, 1.0, 0.168], ["Ga", 0.1667, 0.1667, 0.168], ["Ga", 0.3333, 0.5, 0.168], ["Ga", 0.5, 0.8333, 0.168], ["Ga", 0.5, 0.3333, 0.168], ["Ga", 0.6667, 0.6667, 0.168], ["Ga", 0.8333, 1.0, 0.168], ["Ga", 0.6667, 0.1667, 0.168], ["Ga", 0.8333, 0.5, 0.168], ["Ga", 0.0, 0.8333, 0.168], ["Ga", 1.0, 0.3333, 0.168], ["N", 0.0, 0.5, 0.1818], ["N", 0.1667, 0.8333, 0.1818], ["N", 0.0, 0.0, 0.1818], ["N", 0.1667, 0.3333, 0.1818], ["N", 0.3333, 0.6667, 0.1818], ["N", 0.3333, 0.1667, 0.1818], ["N", 0.5, 0.5, 0.1818], ["N", 0.6667, 0.8333, 0.1818], ["N", 0.5, 0.0, 0.1818], ["N", 0.6667, 0.3333, 0.1818], ["N", 0.8333, 0.6667, 0.1818], ["N", 0.8333, 0.1667, 0.1818], ["Ga", 0.0, 0.5, 0.224], ["Ga", 0.1667, 0.8333, 0.224], ["Ga", 0.0, 0.0, 0.224], ["Ga", 0.1667, 0.3333, 0.224], ["Ga", 0.3333, 0.6667, 0.224], ["Ga", 0.3333, 0.1667, 0.224], ["Ga", 0.5, 0.5, 0.224], ["Ga", 0.6667, 0.8333, 0.224], ["Ga", 0.5, 0.0, 0.224], ["Ga", 0.6667, 0.3333, 0.224], ["Ga", 0.8333, 0.6667, 0.224], ["Ga", 0.8333, 0.1667, 0.224], ["N", 0.1667, 0.6667, 0.2378], ["N", 0.3333, 1.0, 0.2378], ["N", 0.1667, 0.1667, 0.2378], ["N", 0.3333, 0.5, 0.2378], ["N", 0.5, 0.8333, 0.2378], ["N", 0.5, 0.3333, 0.2378], ["N", 0.6667, 0.6667, 0.2378], ["N", 0.8333, 1.0, 0.2378], ["N", 0.6667, 0.1667, 0.2378], ["N", 0.8333, 0.5, 0.2378], ["N", 0.0, 0.8333, 0.2378], ["N", 1.0, 0.3333, 0.2378], ["H", 0.3333, 1.0, 0.2598], ["H", 0.1667, 0.1667, 0.2598], ["H", 0.3333, 0.5, 0.2598], ["H", 0.5, 0.8333, 0.2598], ["H", 0.6667, 0.6667, 0.2598], ["H", 0.6667, 0.1667, 0.2598], ["H", 0.8333, 0.5, 0.2598], ["H", 0.0, 0.8333, 0.2598], ["H", 1.0, 0.3333, 0.2598], ["O", 0.0755, 0.6783, 0.9111], ["Ge", 0.3647, 0.8333, 0.6619], ["O", 0.6284, 0.036, 0.7012], ["Ge", 0.4869, 0.6632, 0.9448], ["O", 0.3186, 0.7138, 0.8568], ["O", 0.0077, 0.9551, 0.6465], ["O", 0.6721, 0.2857, 0.7811], ["O", 0.4551, 0.3229, 0.6908], ["O", 0.7699, 0.8451, 0.7065], ["O", 0.1282, 0.742, 0.7995], ["O", 0.4824, 0.1174, 0.7326], ["O", 0.4765, 0.5154, 0.9594], ["O", 0.3457, 0.543, 0.7953], ["O", 0.8913, 0.1072, 0.8592], ["Hf", 0.6581, 0.1901, 0.9353], ["O", 0.0365, 0.9261, 0.9133], ["O", 0.6879, 0.0797, 0.8162], ["Hf", 0.6716, 0.164, 0.6658], ["O", 0.706, 0.8166, 0.6435], ["Ge", 0.0366, 0.1127, 0.7817], ["O", 0.7924, 0.341, 0.8366], ["O", 0.8409, 0.6636, 0.9069], ["O", 0.6397, 0.7981, 0.8121], ["O", 0.7048, 0.8327, 0.7599], ["O", 0.5323, 0.2046, 0.9064], ["Hf", 0.0049, 0.7883, 0.8769], ["Hf", 0.7927, 0.4742, 0.7656], ["O", 0.2552, 0.884, 0.7405], ["O", 0.6477, 0.4549, 0.7361], ["Hf", 0.287, 0.5615, 0.7168], ["O", 0.843, 0.1986, 0.6449], ["O", 0.4019, 0.8559, 0.9068], ["Ge", 0.6287, 0.417, 0.6988], ["O", 0.8251, 0.173, 0.9615], ["O", 0.4775, 0.6199, 0.7338], ["O", 0.4312, 0.8308, 0.8063], ["Hf", 0.949, 0.5791, 0.6832], ["O", 0.061, 0.4281, 0.8265], ["O", 0.9869, 0.9708, 0.962], ["Hf", 0.9568, 0.5383, 0.824], ["O", 0.0456, 0.579, 0.9624], ["O", 0.2478, 0.3816, 0.6907], ["O", 0.5242, 0.9758, 0.6443], ["O", 0.527, 0.8947, 0.7467], ["O", 0.1848, 0.1053, 0.6994], ["O", 0.7553, 0.3696, 0.6885], ["Hf", 0.403, 0.0298, 0.8885], ["Ge", 0.5838, 0.9083, 0.8287], ["Ge", 0.4461, 0.7589, 0.8828], ["O", 0.4719, 0.0161, 0.8481], ["O", 0.3391, 0.6797, 0.6448], ["Ge", 0.3428, 0.3332, 0.6631], ["O", 0.948, 0.5737, 0.7284], ["O", 0.7265, 0.6038, 0.6937], ["O", 0.9506, 0.9574, 0.8002], ["O", 0.7766, 0.8869, 0.903], ["O", 0.2749, 0.9663, 0.9227], ["O", 0.7166, 0.3716, 0.9593], ["Hf", 0.7363, 0.977, 0.7295], ["O", 0.3, 0.1658, 0.6456], ["Hf", 0.0461, 0.3516, 0.6665], ["O", 0.3741, 0.7694, 0.6988], ["Hf", 0.89, 0.5437, 0.9353], ["Hf", 0.1406, 0.4288, 0.7854], ["O", 0.1281, 0.3588, 0.9595], ["Hf", 0.1063, 0.7041, 0.7563], ["O", 0.9872, 0.4845, 0.6461], ["O", 0.9581, 0.2012, 0.6954], ["O", 0.2165, 0.938, 0.8639], ["O", 0.1738, 0.3201, 0.6414], ["O", 0.2408, 0.6323, 0.7542], ["O", 0.1704, 0.3805, 0.7433], ["Hf", 0.4219, 0.4012, 0.7961], ["Hf", 0.2306, 0.7691, 0.937], ["O", 0.9846, 0.1697, 0.9141], ["Hf", 0.4956, 0.7278, 0.7758], ["Ge", 0.1556, 0.0005, 0.9439], ["Hf", 0.6904, 0.6678, 0.7363], ["O", 0.6556, 0.8001, 0.9579], ["O", 0.4708, 0.4749, 0.6441], ["Hf", 0.2713, 0.8393, 0.832], ["O", 0.1961, 0.2742, 0.7975], ["O", 0.6012, 0.8672, 0.8645], ["Ge", 0.83, 0.0581, 0.8942], ["O", 0.6039, 0.2576, 0.641], ["O", 0.8826, 0.7716, 0.8445], ["O", 0.8594, 0.7034, 0.7613], ["O", 0.1039, 0.5219, 0.6935], ["O", 0.1451, 0.0901, 0.7555], ["O", 0.1537, 0.855, 0.9651], ["O", 0.4979, 0.327, 0.8252], ["Hf", 0.8848, 0.2268, 0.8298], ["O", 0.3785, 0.0519, 0.7985], ["O", 0.8059, 0.5618, 0.8053], ["Hf", 0.8421, 0.8151, 0.9337], ["Hf", 0.1046, 0.2003, 0.7211], ["O", 0.9586, 0.2215, 0.7906], ["Hf", 0.8314, 0.7921, 0.6676], ["Hf", 0.8028, 0.7571, 0.804], ["O", 0.8501, 0.6423, 0.6453], ["Hf", 0.5693, 0.1994, 0.8166], ["O", 0.6978, 0.0905, 0.904], ["O", 0.8368, 0.6641, 0.962], ["O", 0.0226, 0.7879, 0.6873], ["Hf", 0.3362, 0.095, 0.7596], ["O", 0.3608, 0.9722, 0.6851], ["O", 0.0667, 0.6769, 0.8533], ["Ge", 0.438, 0.9479, 0.7199], ["O", 0.8924, 0.3652, 0.9223], ["O", 0.2184, 0.8429, 0.643], ["O", 0.5213, 0.0436, 0.9608], ["O", 0.3536, 0.6953, 0.9595], ["Ge", 0.9754, 0.2796, 0.9396], ["O", 0.9275, 0.091, 0.7464], ["O", 0.4622, 0.6455, 0.9072], ["O", 0.4124, 0.2969, 0.7632], ["Hf", 0.1797, 0.9753, 0.6712], ["O", 0.277, 0.1568, 0.9599], ["O", 0.9813, 0.4928, 0.7792], ["O", 0.5952, 0.5904, 0.7812]]}, "definitions": "The barrier for holes is the channel's valence edge less the insulator's, and that for electrons is the insulator's conduction edge less the channel's. By our own rule, the glass's valence edge passes over one filled level for every 20 anions, which in oxides usually puts it 0.2 to 0.7 eV under the highest, and with nitrogen can put it further. Its conduction edge passes over up to as many empty levels that are spread over fewer than ten atoms.", "run_times": ["r²SCAN and HSE06 on the channel's crystal (4 atoms): 11 s on 16 vCPUs (Intel Xeon).", "melt, quench and vibrations of the glass with PET-MAD, 6 runs (102 atoms): 838 to 933 s each on 4 vCPUs (Intel Xeon).", "r²SCAN relaxation of the glass in the DFT code, 6 runs (102 atoms): 213 to 309 s each on 16 vCPUs (AMD EPYC).", "levels of the glass in the DFT code, once with HSE06 and twice with dielectric-dependent PBE0, 6 runs (102 atoms): 456 to 827 s each on 16 vCPUs (AMD EPYC, Intel Xeon).", "melt and quench of the insulator on the channel with PET-MAD, 10 runs (288 atoms): 649 to 4,787 s each on 16 vCPUs (AMD EPYC, Intel Xeon).", "r²SCAN relaxation of the stack in the DFT code, 10 runs (378 atoms): 371 to 829 s each on 16 vCPUs (AMD EPYC, Intel Xeon)."]}